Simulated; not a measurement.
{"formula": "Mg3Se2S", "space_group": "Cc", "property": "relaxed structure and formation energy", "method": {"name": "r²SCAN+rVV10", "program": "dft", "known_error": "On compounds with a large volume per atom in our tests, it missed measured formation enthalpies by 0.06 eV per atom and volumes by 1.7% on average. Its competing phases and elements may have used any of our builds. Put on one zero, their energies agreed within 0.13 meV per atom in nine of ten, but about one magnetic run in fifty ended in another state."}, "notes": ["A learned potential took the relaxation's first steps, and DFT finished it. No distortion of lower symmetry was looked for, except any that an order of spins or orbitals brings, so the crystal may be unstable against one.", "The hull is built from a list of measured and predicted phases of these elements, in the same method. Most of those were relaxed by a learned potential and then loosely by DFT, which in a few left the potential's cell as it was.", "A label such as Mg1 counts that element's sites, in the structure's order.", "The formation energy is relative to hcp Mg, trigonal Se and orthorhombic S₈.", "Our list of phases has no other structure of this formula, so none was compared.", "The gap in r²SCAN+rVV10 is typically 20 to 30% too narrow, by our tests."], "values": {"formation_energy_eV_per_atom": -1.51, "energy_above_hull_meV_per_atom": 39, "cohesive_energy_eV_per_atom": 3.83, "band_gap_eV": 3.48, "gap_is_direct": true, "least_direct_gap_eV": 3.48, "density_g_per_cm3": 2.93, "volume_Å3_per_atom": 24.8, "magnetic_order": "none", "dimensions_of_bonding": 3, "is_polar": true, "nearest_neighbours_Å": {"Mg–S": 2.45, "Mg–Se": 2.56}, "neighbours": {"Mg1": "2 S at 2.46 Å and 2 Se at 2.57 Å [MgS₂Se₂ tetrahedron, angles 106 to 113°]", "Mg2": "1 S at 2.45 Å and 3 Se at 2.56 Å [MgSSe₃ tetrahedron]", "Mg3": "1 S at 2.45 Å and 3 Se at 2.56 Å [MgSSe₃ tetrahedron]", "Se1": "4 Mg (3 at 2.56 and 1 at 2.57 Å)", "Se2": "4 Mg (3 at 2.56 and 1 at 2.57 Å)", "S": "4 Mg (2 at 2.45 and 2 at 2.46 Å)"}, "shortest_distances_of_other_pairs_Å": {"Mg–Mg": 3.97}, "lowest_mixture_of_other_formulas": [{"formula": "MgSe", "space_group": "Fm-3m", "share_of_atoms": 0.667, "formation_energy_eV_per_atom": -1.473, "structure_is_from": "the Materials Project"}, {"formula": "MgS", "space_group": "Fm-3m", "share_of_atoms": 0.333, "formation_energy_eV_per_atom": -1.699, "structure_is_from": "the Materials Project"}], "energy_above_that_mixture_meV_per_atom": 39}, "structure": {"cell": {"a": 7.143, "b": 12.379, "c": 7.138, "beta": 109.4}, "sites": [["Mg", "4a", 0, 0.0774, 0], ["Mg", "4a", 0.0032, 0.2436, 0.5133], ["Mg", "4a", 0.0176, 0.4162, 0.0138], ["Se", "4a", 0.3811, 0.0839, 0.1337], ["Se", "4a", 0.3824, 0.2525, 0.6336], ["S", "4a", 0.3818, 0.4186, 0.1342]], "relaxed_in": "r²SCAN+rVV10", "before_relaxation": {"source": "a calculated one from the Alexandria database", "space_group": "Cc", "cell": {"a": 7.224, "b": 12.519, "c": 7.207, "beta": 109.44}, "sites": [["Mg", "4a", 0, 0.0773, 0], ["Mg", "4a", 0.0042, 0.2434, 0.5141], ["Mg", "4a", 0.0189, 0.4159, 0.0135], ["Se", "4a", 0.3814, 0.0837, 0.1327], ["Se", "4a", 0.3831, 0.2525, 0.6334], ["S", "4a", 0.3824, 0.4186, 0.1341]]}}, "notes_on_the_results": {"notes": ["Through its 2 Se and 2 S, Mg1 shares corners with 12 Mg (Mg–S/Se–Mg 108 to 112°). Through their 3 Se and 1 S, Mg2 and Mg3 each share corners with 12 Mg (Mg–S/Se–Mg 108 to 112°).", "The relaxed crystal is itself among the listed phases, one from Alexandria.", "No moments survive from a start with parallel spins.", "The band gap is direct, at Γ."]}, "run_times": {"relaxation_and_ground_state": ["The learned potential PET-MAD, first guess at the structure, which DFT may not use (12 atoms): 9 s on 4 vCPUs (Intel Xeon).", "r²SCAN+rVV10 single point, 2 runs (12 atoms): 26 s (36 k-points, spin-polarised) and 44 s (135 k-points) on 4 vCPUs (Intel Xeon).", "r²SCAN+rVV10 relaxation (12 atoms, 36 k-points, 5 steps): 52 s on 4 vCPUs (Intel Xeon Platinum 8259CL).", "r²SCAN+rVV10 single point with band energies, 2 runs (12 atoms, 36 k-points): 23 s (bands at 13 k-points) and 52 s (bands at 78 k-points) on 4 vCPUs (Intel Xeon Platinum 8488C).", "Together these used 14 vCPU-minutes."]}}